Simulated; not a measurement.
{"formula": "Cu7Ag", "space_group": "Fmmm", "property": "plasma frequency and Fermi velocity", "method": {"name": "r²SCAN", "program": "The DFT code and BoltzTraP2 26.3.1", "known_error": "In our tests on 28 metals, its plasma frequencies missed the measured ones by 13% in the median and were mostly too high, most of all in the magnets Fe and FeSn, at 1.7 and 2.6 times the measured."}, "notes": ["BoltzTraP2 interpolated the bands from 2533 irreducible k-points. The sums over the Fermi surface are at 300 K, without spin–orbit coupling. The plasma frequency is Drude's, unscreened. All electrons are taken to have one mean free path λ, which isn't calculated. Correlations that make electrons heavier are left out."], "values": {"plasma_frequency_eV": 8.67, "rms_fermi_velocity_1e5_m_per_s": 11.2, "resistivity_times_mean_free_path_1e-16_ohm_m2": 7.46, "lowest_plasma_frequency_eV": 8.39, "highest_plasma_frequency_eV": 8.85, "resistivity_times_mean_free_path_along_best_axis_1e-16_ohm_m2": 7.14, "resistivity_times_mean_free_path_along_worst_axis_1e-16_ohm_m2": 8.0}, "structure": {"cell": {"a": 5.172, "b": 7.283, "c": 10.367}, "sites": [["Cu", "4a", 0, 0, 0], ["Cu", "8i", 0, 0, 0.2437], ["Cu", "16j", 0.25, 0.25, 0.1302], ["Ag", "4b", 0, 0, 0.5]], "relaxed_in": "r²SCAN", "starting_structure": "a calculated one from the Open Quantum Materials Database"}, "ground_state": {"method": "r²SCAN", "program": "dft", "energy_above_hull_meV_per_atom": 60, "magnetic_order": "none"}, "notes_on_the_results": {"notes": ["The plasma frequency is 8.85 eV along b, 8.75 along a and 8.39 along c, with a root mean square of 8.67. On their own k-mesh, these sums have 0.28 states per eV and atom at the Fermi level.", "The resistivity times λ is 7.14 × 10⁻¹⁶ Ω m² along b, 7.30 along a and 8.00 along c, with a harmonic mean of 7.46.", "The remaining notes are on the crystal's structure and ground state.", "Another structure of this formula, one from OQMD in space group Pmmm, lies 10 meV per atom below the crystal."]}, "run_times": {"this_property": ["r²SCAN single point with band energies (8 atoms, 504 k-points, bands at 175 k-points): 25 s on 4 vCPUs (AMD EPYC).", "r²SCAN single point with band energies, 8 runs (8 atoms, 504 k-points): from 12 s (bands at 320 k-points) to 25 s (bands at 965 k-points) on 16 vCPUs (AMD EPYC), summing to 2.4 min.", "BoltzTraP2, band interpolation and Boltzmann transport, 4 runs (8 atoms, 6 bands): from 9 s (175 irreducible k-points) to 44 s (2,533 irreducible k-points) on 4 vCPUs (AMD EPYC), summing to 77 s.", "Together these used 45 vCPU-minutes."]}}